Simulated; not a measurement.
{"formula": "NaBa4Am3O12", "space_group": "Im-3m", "property": "altermagnetism and spin splitting", "method": {"name": "r²SCAN", "program": "dft", "known_error": "Its classing of a given order agreed with a second analysis for all 137 antiferromagnets in our tests, so it is as sure as the calculated order and structure."}, "notes": ["In the calculated order, spins are opposed in all of the Am–Am pairs at 4.33 Å and in none at 6.12 Å. The real crystal's pattern can be another.", "The values leave out spin–orbit coupling.", "The remaining notes are on the crystal's structure and ground state.", "Nearly all the compounds of Am from which the hull is built are copies of like elements' compounds, so a missing competing phase is likelier than usual.", "A partly filled 5f shell has several states in r²SCAN, and a calculation can end in one that is up to 0.1 eV per atom above the lowest, with another gap and another ranking of the magnetic orders. In our tests against measurement, r²SCAN bound trivalent americium too weakly, by about 0.8 eV for each Am atom, and tetravalent by 0.4. So it can make americium divalent where it really isn't.", "The moments on americium are the spins alone, without the orbital moment, which opposes the spin and is usually as large or larger. The real moments on americium, and their order, may be quite different, or they may vanish.", "r²SCAN puts the filled 5f levels of americium too high and the empty ones too low, so the real gap may be much wider than r²SCAN's, as it was by 1.5 to 2 eV in our tests of three dioxides.", "With spin–orbit coupling a gap in r²SCAN is usually too narrow, so it needn't be nearer the real one than the gap without.", "r²SCAN can choose the wrong magnetic order, or give one to a crystal that really has none."], "caution": "The crystal's structure or ground state is in some doubt; see the notes after the results.", "structure": {"cell": {"a": 8.656}, "sites": [["Na", "2a", 0, 0, 0], ["Ba", "8c", 0.25, 0.25, 0.25], ["Am", "6b", 0, 0.5, 0.5], ["O", "12d", 0.25, 0, 0.5], ["O", "12e", 0.2695, 0, 0]], "relaxed_in": "r²SCAN", "starting_structure": "a guess, made by putting other elements into another crystal's structure, with its cell estimated from like compounds, by learned potentials and a fit to DFT's volumes"}, "values": {"is_altermagnet": false, "largest_spin_moment_within_a_sphere_μB": 3.76}, "ground_state": {"method": "r²SCAN", "program": "dft", "energy_above_hull_meV_per_atom": 0, "magnetic_order": "antiferromagnetic"}, "notes_on_the_results": {"notes": ["It isn't an altermagnet, since a translation takes one spin's atoms to the other's, which makes the two spins' bands the same at every k-point. None of the orders that were searched is one.", "The remaining notes are on the crystal's structure and ground state.", "The ground state's band edges weren't searched for again with spin–orbit coupling, so its gap with that may be too wide."]}}